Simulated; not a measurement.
{"formula": "Rh6PtCu", "space_group": "C2/m", "property": "relaxed structure and formation energy", "method": {"name": "r²SCAN", "program": "dft", "known_error": "On alloys and other crystals with few anions or none in our tests, it missed measured formation enthalpies by 0.05 eV per atom and volumes by 1.5% on average. Its competing phases and elements may have used any of our builds. Put on one zero, their energies agreed within 0.13 meV per atom in nine of ten, but about one magnetic run in fifty ended in another state."}, "notes": ["A learned potential took the relaxation's first steps, and DFT finished it. No distortion of lower symmetry was looked for, except any that an order of spins or orbitals brings, so the crystal may be unstable against one.", "The values with spin–orbit coupling rest on a further run, with no atom moved. All the others leave it out.", "The hull is built from a list of measured and predicted phases of these elements, in the same method. Most of those were relaxed by a learned potential and then loosely by DFT, which in a few left the potential's cell as it was.", "In our tests the cohesive energies of 22 transition metals missed by 0.4 eV per atom on average, and a compound carries its elements' errors in proportion.", "The states at the Fermi level are averaged over about 0.1 eV.", "A label such as Rh1 counts that element's sites, in the structure's order.", "The formation energy is relative to fcc Rh, fcc Pt and fcc Cu.", "Our list of phases has no other structure of this formula, so none was compared."], "values": {"formation_energy_eV_per_atom": 0.007, "energy_above_hull_meV_per_atom": 54, "cohesive_energy_eV_per_atom": 5.27, "band_gap_eV": 0.0, "states_at_fermi_level_per_eV_per_atom": 1.17, "unenhanced_sommerfeld_coefficient_mJ_per_K2_per_mol_of_atoms": 2.77, "density_g_per_cm3": 13.28, "volume_Å3_per_atom": 13.69, "magnetic_order": "none", "formation_energy_with_spin_orbit_eV_per_atom": 0.004, "band_gap_with_spin_orbit_eV": 0.0, "states_at_fermi_level_with_spin_orbit_per_eV_per_atom": 1.16, "dimensions_of_bonding": 3, "is_polar": false, "nearest_neighbours_Å": {"Rh–Cu": 2.63, "Rh–Rh": 2.64, "Rh–Pt": 2.68}, "neighbours": {"Rh1": "1 Cu at 2.63 Å, 8 Rh (2 at 2.66, 3 at 2.68 and 3 at 2.74 Å) and 3 Pt (1 at 2.68 and 2 at 2.71 Å) [cuboctahedron]", "Rh2": "8 Rh at 2.64 to 2.70 Å, 3 Cu at 2.67 Å and 1 Pt at 2.72 Å [cuboctahedron]", "Rh3": "8 Rh at 2.64 to 2.74 Å, 2 Cu at 2.68 Å and 2 Pt at 2.69 Å [cuboctahedron]", "Pt": "12 Rh at 2.68 to 2.72 Å [cuboctahedron]", "Cu": "12 Rh (2 at 2.63, 6 at 2.67 and 4 at 2.68 Å) [cuboctahedron]"}, "shortest_distances_of_other_pairs_Å": {"Pt–Cu": 3.8, "Pt–Pt": 3.8, "Cu–Cu": 3.8}, "lowest_mixture_of_other_formulas": [{"formula": "Rh", "share_of_atoms": 0.75}, {"formula": "PtCu", "space_group": "R-3m", "share_of_atoms": 0.25, "formation_energy_eV_per_atom": -0.184, "structure_is_from": "the Materials Project"}], "energy_above_that_mixture_meV_per_atom": 54}, "structure": {"cell": {"a": 8.481, "b": 3.802, "c": 7.593, "beta": 116.54}, "sites": [["Rh", "4i", 0.2452, 0, 0.8677], ["Rh", "4i", 0.2525, 0, 0.3805], ["Rh", "4i", 0.4994, 0, 0.7491], ["Pt", "2a", 0, 0, 0], ["Cu", "2c", 0, 0, 0.5]], "relaxed_in": "r²SCAN", "before_relaxation": {"source": "a calculated one from the Alexandria database", "space_group": "C2/m", "cell": {"a": 8.582, "b": 3.847, "c": 7.693, "beta": 116.53}, "sites": [["Rh", "4i", 0.2456, 0, 0.8682], ["Rh", "4i", 0.2528, 0, 0.3804], ["Rh", "4i", 0.4995, 0, 0.7498], ["Pt", "2a", 0, 0, 0], ["Cu", "2c", 0, 0, 0.5]]}}, "notes_on_the_results": {"notes": ["No lower state came from starting with parallel or opposed spins."]}, "run_times": {"relaxation_and_ground_state": ["The learned potential PET-MAD, first guess at the structure, which DFT may not use (8 atoms): 17 s on 4 vCPUs (AMD EPYC).", "r²SCAN single point, 19 runs (8 atoms): from 12 s (288 k-points, light settings) to 38 s (288 k-points, spin-polarised, light settings) on 4 vCPUs (Intel Xeon), summing to 9.0 min.", "r²SCAN single point (8 atoms, 882 k-points): 10 s on 16 vCPUs (AMD EPYC).", "r²SCAN relaxation, 2 runs (8 atoms): 16 s (400 k-points, 6 steps) and 23 s (882 k-points, 4 steps) on 16 vCPUs (Intel Xeon).", "r²SCAN single point with band energies (8 atoms, 400 k-points, bands at 636 k-points): 62 s on 16 vCPUs (Intel Xeon).", "r²SCAN single point with density of states (8 atoms, 192 k-points, 1,536-point k-mesh for the density of states): 24 s on 16 vCPUs (Intel Xeon).", "r²SCAN+SOC single point with density of states (8 atoms, 192 k-points, 1,536-point k-mesh for the density of states): 57 s on 16 vCPUs (Intel Xeon).", "Together these used 88 vCPU-minutes."]}}